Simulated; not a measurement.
{"formula": "Ba2HfZrN4", "space_group": "P4mm", "property": "infrared spectrum", "method": {"name": "r²SCAN, from the harmonic vibrations at Γ and the Born charges", "program": "dft", "known_error": "In our tests of r²SCAN on 200 measured infrared and Raman lines of 41 crystals, half of the frequencies were within 1.6% and nine in ten within 7%, soft ones worst, but no intensity was compared with a measurement."}, "notes": ["By symmetry, the optical modes are B1, seen in Raman spectra alone; and 6A1 + 7E, seen in both Raman and infrared spectra.", "Only a few kinds of bond are examined in naming a mode's motion, so it may also stretch others.", "The lines are at their harmonic, transverse frequencies. Stability away from Γ wasn't calculated. Intensities are areas, averaged over directions and for a mole of the formula as it's written. A relative one has the largest as 100, and is null where symmetry forbids the line. Brackets give the direction of the field that is absorbed. Only the main shares of the kinetic energy are given.", "The values leave out spin–orbit coupling.", "The remaining notes are on the crystal's structure and ground state.", "The gap in r²SCAN is typically 20 to 30% too narrow, by our tests."], "structure": {"cell": {"a": 4.15, "c": 8.404}, "sites": [["Ba", "1a", 0, 0, 0], ["Ba", "1b", 0.5, 0.5, 0.3034], ["Hf", "1a", 0, 0, 0.5603], ["Zr", "1b", 0.5, 0.5, 0.7336], ["N", "1a", 0, 0, 0.3248], ["N", "1b", 0.5, 0.5, 0.9701], ["N", "2c", 0.5, 0, 0.6427]], "relaxed_in": "r²SCAN", "starting_structure": "a calculated one from the Open Quantum Materials Database"}, "values": {"infrared_active_lines": 13, "strongest_line_cm-1": 398, "its_intensity_km_per_mol": 7116, "total_intensity_km_per_mol": 12427, "highest_polar_longitudinal_frequency_cm-1": 746, "lines": [{"frequency_cm-1": 73, "symmetry": "E (⊥ c)", "relative_intensity": 6, "raman_active": true, "kinetic_energy": "Ba 58%, Hf 26%"}, {"frequency_cm-1": 81, "symmetry": "E (⊥ c)", "relative_intensity": 0, "raman_active": true, "kinetic_energy": "Ba 95%"}, {"frequency_cm-1": 105, "symmetry": "A1 (∥ c)", "relative_intensity": 4, "raman_active": true, "kinetic_energy": "Ba 56%, Hf 24%"}, {"frequency_cm-1": 117, "symmetry": "A1 (∥ c)", "relative_intensity": 0, "raman_active": true, "kinetic_energy": "Ba 97%"}, {"frequency_cm-1": 161, "symmetry": "E (⊥ c)", "relative_intensity": 1, "raman_active": true, "kinetic_energy": "N 52%, Zr 27%, Hf 20%"}, {"frequency_cm-1": 203, "symmetry": "A1 (∥ c)", "relative_intensity": 0, "raman_active": true, "kinetic_energy": "Zr 54%, Hf 34%"}, {"frequency_cm-1": 217, "symmetry": "E (⊥ c)", "relative_intensity": 12, "raman_active": true, "kinetic_energy": "N 92%"}, {"frequency_cm-1": 250, "symmetry": "E (⊥ c)", "relative_intensity": 0, "raman_active": true, "kinetic_energy": "N 52%, Zr 29%, Hf 18%"}, {"frequency_cm-1": 327, "symmetry": "B1", "relative_intensity": null, "raman_active": true, "kinetic_energy": "N 100%"}, {"frequency_cm-1": 398, "symmetry": "E (⊥ c)", "relative_intensity": 100, "raman_active": true, "kinetic_energy": "N 86%", "motion": "stretches Zr–N and Hf–N"}, {"frequency_cm-1": 476, "symmetry": "A1 (∥ c)", "relative_intensity": 11, "raman_active": true, "kinetic_energy": "N 81%"}, {"frequency_cm-1": 593, "symmetry": "E (⊥ c)", "relative_intensity": 0, "raman_active": true, "kinetic_energy": "N 99%", "motion": "stretches Hf–N and Zr–N"}, {"frequency_cm-1": 623, "symmetry": "A1 (∥ c)", "relative_intensity": 39, "raman_active": true, "kinetic_energy": "N 94%"}, {"frequency_cm-1": 715, "symmetry": "A1 (∥ c)", "relative_intensity": 0, "raman_active": true, "kinetic_energy": "N 91%", "motion": "stretches Hf–N and Zr–N"}]}, "ground_state": {"method": "r²SCAN", "program": "dft", "energy_above_hull_meV_per_atom": 0, "magnetic_order": "none"}, "notes_on_the_results": {"notes": ["The Born charges, as means over directions and each element's atoms, are 2.83 for Ba, 4.03 for Hf, 4.17 for Zr and −3.47 for N. A line's dipole needn't follow from the mean Born charges, since their principal values run from −4.84 to −1.76 for N."]}, "run_times": {"this_property": ["r²SCAN DFPT Γ-point phonons, permittivity and Born charges with their ground state (8 atoms, 100 k-points, further k-points of its own for the field's response): 31 s on 16 vCPUs (AMD EPYC)."]}}